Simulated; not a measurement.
{"material": "amorphous Sc₂O₃ on GaN", "family": "amorphous insulators on GaN and silicon carbide", "design": {"channel": "GaN", "host": "Sc", "guest": null, "share": 0.3, "nitrogen": 0}, "what": "one periodic stack of amorphous Sc₂O₃ and GaN(0001), with two interfaces", "formula": "Ga120Sc44H18N120O75", "method": "Quenched from the melt with the learned potential PET-MAD, and partly relaxed in r²SCAN with the channel's inner planes held. The barriers use this stack's line-up, HSE06 edges for the channel, and dielectric-dependent PBE0 edges for the vibrating glass. The channel is two mirrored halves, whose backs are capped with hydrogen and face each other across a gap.", "check_against_measurements": {"summary": "Barriers for holes were compared with 18 photoemission values from three groups, mostly of simple oxides on GaN. A change of insulator within one group's values was 0.63 eV off, against 1.03 eV for predicting no change, but among the metal oxides alone it was hardly better than predicting no change. Barriers for electrons failed the same check (1.6 eV off, no better than no change), and oxynitrides, the interface's own dipole and the other properties are unchecked.", "properties": {"barrier for holes": {"bar": "missed, with an error in a change of 0.63 eV, where 0.5 was allowed and predicting no change gives 1.03", "least_change_taken_as_resolved": "0.65 eV"}}, "failed": {"barrier for electrons": "an error in a change of 1.63 eV, against a bar of 0.50 and 1.60 for predicting no change"}}, "caveats": ["The hybrid's gaps of these glasses can miss those of real films by about 2 eV either way. Silica's is 9.9 eV against a measured 8.9 (Afanas'ev and Stesmans, 2000), and MgO's barriers on GaN are 2.3 eV for holes and 0.1 for electrons, against a measured 1.2 and 2.8 (Supardan and colleagues, 2019)."], "caution": "Some of these results are doubtful; see the notes after them.", "quench_ps": 13.8, "barriers_ev": {"electrons": 1.908, "holes": 0.715}, "r2scan_gap_at_one_k_point_ev": 2.376, "largest_force_left_ev_angstrom": 0.118, "structure_from_learned_potential": {"lattice_angstrom": [[9.567, 5.524, 0.0], [-9.567, 5.524, 0.0], [0.0, 0.0, 44.7]], "sites_fractional": [["Ga", 0.0036, 0.5048, 0.6281], ["Ga", 0.1704, 0.8355, 0.6279], ["Ga", 0.0019, 0.0028, 0.6273], ["Ga", 0.171, 0.3376, 0.6269], ["Ga", 0.3354, 0.668, 0.6286], ["Ga", 0.3365, 0.1687, 0.6274], ["Ga", 0.5016, 0.5027, 0.6272], ["Ga", 0.67, 0.8379, 0.6279], ["Ga", 0.5029, 0.0038, 0.6271], ["Ga", 0.6699, 0.3368, 0.6274], ["Ga", 0.8362, 0.6692, 0.6275], ["Ga", 0.8371, 0.1701, 0.6266], ["N", 0.1695, 0.6695, 0.6134], ["N", 0.3345, 0.0018, 0.6131], ["N", 0.1693, 0.169, 0.6133], ["N", 0.3366, 0.503, 0.6128], ["N", 0.5019, 0.8355, 0.614], ["N", 0.5026, 0.3358, 0.6134], ["N", 0.6694, 0.6694, 0.6136], ["N", 0.8365, 0.0034, 0.6129], ["N", 0.6706, 0.1708, 0.6129], ["N", 0.8364, 0.5031, 0.6134], ["N", 0.003, 0.8359, 0.6138], ["N", 0.0036, 0.338, 0.6134], ["Ga", 0.1671, 0.6669, 0.5698], ["Ga", 0.3333, 0.0001, 0.5696], ["Ga", 0.167, 0.1669, 0.5696], ["Ga", 0.3339, 0.5006, 0.5695], ["Ga", 0.5001, 0.8333, 0.57], ["Ga", 0.5003, 0.3336, 0.5696], ["Ga", 0.6672, 0.6671, 0.5698], ["Ga", 0.8337, 0.0003, 0.5694], ["Ga", 0.6671, 0.1672, 0.5694], ["Ga", 0.8339, 0.5003, 0.5697], ["Ga", 0.0006, 0.8336, 0.5698], ["Ga", 0.0005, 0.3342, 0.5696], ["N", 0.0, 0.5, 0.5553], ["N", 0.1667, 0.8333, 0.5553], ["N", 0.0, 0.0, 0.5553], ["N", 0.1667, 0.3333, 0.5553], ["N", 0.3333, 0.6667, 0.5553], ["N", 0.3333, 0.1667, 0.5553], ["N", 0.5, 0.5, 0.5553], ["N", 0.6667, 0.8333, 0.5553], ["N", 0.5, 0.0, 0.5553], ["N", 0.6667, 0.3333, 0.5553], ["N", 0.8333, 0.6667, 0.5553], ["N", 0.8333, 0.1667, 0.5553], ["Ga", 0.0, 0.5, 0.5115], ["Ga", 0.1667, 0.8333, 0.5115], ["Ga", 0.0, 0.0, 0.5115], ["Ga", 0.1667, 0.3333, 0.5115], ["Ga", 0.3333, 0.6667, 0.5115], ["Ga", 0.3333, 0.1667, 0.5115], ["Ga", 0.5, 0.5, 0.5115], ["Ga", 0.6667, 0.8333, 0.5115], ["Ga", 0.5, 0.0, 0.5115], ["Ga", 0.6667, 0.3333, 0.5115], ["Ga", 0.8333, 0.6667, 0.5115], ["Ga", 0.8333, 0.1667, 0.5115], ["N", 0.1667, 0.6667, 0.4972], ["N", 0.3333, 1.0, 0.4972], ["N", 0.1667, 0.1667, 0.4972], ["N", 0.3333, 0.5, 0.4972], ["N", 0.5, 0.8333, 0.4972], ["N", 0.5, 0.3333, 0.4972], ["N", 0.6667, 0.6667, 0.4972], ["N", 0.8333, 1.0, 0.4972], ["N", 0.6667, 0.1667, 0.4972], ["N", 0.8333, 0.5, 0.4972], ["N", 0.0, 0.8333, 0.4972], ["N", 1.0, 0.3333, 0.4972], ["Ga", 0.1667, 0.6667, 0.4534], ["Ga", 0.3333, 1.0, 0.4534], ["Ga", 0.1667, 0.1667, 0.4534], ["Ga", 0.3333, 0.5, 0.4534], ["Ga", 0.5, 0.8333, 0.4534], ["Ga", 0.5, 0.3333, 0.4534], ["Ga", 0.6667, 0.6667, 0.4534], ["Ga", 0.8333, 1.0, 0.4534], ["Ga", 0.6667, 0.1667, 0.4534], ["Ga", 0.8333, 0.5, 0.4534], ["Ga", 0.0, 0.8333, 0.4534], ["Ga", 1.0, 0.3333, 0.4534], ["N", 0.0, 0.5, 0.4391], ["N", 0.1667, 0.8333, 0.4391], ["N", 0.0, 0.0, 0.4391], ["N", 0.1667, 0.3333, 0.4391], ["N", 0.3333, 0.6667, 0.4391], ["N", 0.3333, 0.1667, 0.4391], ["N", 0.5, 0.5, 0.4391], ["N", 0.6667, 0.8333, 0.4391], ["N", 0.5, 0.0, 0.4391], ["N", 0.6667, 0.3333, 0.4391], ["N", 0.8333, 0.6667, 0.4391], ["N", 0.8333, 0.1667, 0.4391], ["Ga", 0.0, 0.5, 0.3953], ["Ga", 0.1667, 0.8333, 0.3953], ["Ga", 0.0, 0.0, 0.3953], ["Ga", 0.1667, 0.3333, 0.3953], ["Ga", 0.3333, 0.6667, 0.3953], ["Ga", 0.3333, 0.1667, 0.3953], ["Ga", 0.5, 0.5, 0.3953], ["Ga", 0.6667, 0.8333, 0.3953], ["Ga", 0.5, 0.0, 0.3953], ["Ga", 0.6667, 0.3333, 0.3953], ["Ga", 0.8333, 0.6667, 0.3953], ["Ga", 0.8333, 0.1667, 0.3953], ["N", 0.1667, 0.6667, 0.381], ["N", 0.3333, 1.0, 0.381], ["N", 0.1667, 0.1667, 0.381], ["N", 0.3333, 0.5, 0.381], ["N", 0.5, 0.8333, 0.381], ["N", 0.5, 0.3333, 0.381], ["N", 0.6667, 0.6667, 0.381], ["N", 0.8333, 1.0, 0.381], ["N", 0.6667, 0.1667, 0.381], ["N", 0.8333, 0.5, 0.381], ["N", 0.0, 0.8333, 0.381], ["N", 1.0, 0.3333, 0.381], ["H", 0.3333, 1.0, 0.3581], ["H", 0.1667, 0.1667, 0.3581], ["H", 0.3333, 0.5, 0.3581], ["H", 0.5, 0.8333, 0.3581], ["H", 0.6667, 0.6667, 0.3581], ["H", 0.6667, 0.1667, 0.3581], ["H", 0.8333, 0.5, 0.3581], ["H", 0.0, 0.8333, 0.3581], ["H", 1.0, 0.3333, 0.3581], ["Ga", 0.9981, 0.4985, 0.0077], ["Ga", 0.1662, 0.835, 0.0015], ["Ga", 0.9975, 0.9998, 0.0], ["Ga", 0.1653, 0.3305, 0.9988], ["Ga", 0.3335, 0.6653, 0.9996], ["Ga", 0.334, 0.1675, 0.9999], ["Ga", 0.4977, 0.4998, 1.0], ["Ga", 0.6639, 0.8327, 0.9988], ["Ga", 0.4996, 0.0007, 0.9988], ["Ga", 0.6619, 0.3298, 0.9991], ["Ga", 0.8309, 0.6677, 0.0007], ["Ga", 0.8298, 0.1623, 0.9973], ["N", 0.1661, 0.6659, 0.0145], ["N", 0.3352, 0.0017, 0.0147], ["N", 0.1653, 0.1652, 0.0143], ["N", 0.3292, 0.4978, 0.0141], ["N", 0.4986, 0.834, 0.0139], ["N", 0.4989, 0.3341, 0.0146], ["N", 0.6632, 0.6668, 0.0145], ["N", 0.8305, 0.9986, 0.0139], ["N", 0.6671, 0.1662, 0.0133], ["N", 0.8302, 0.4983, 0.0141], ["N", 0.9983, 0.8328, 0.0147], ["N", 0.997, 0.3296, 0.0133], ["Ga", 0.1687, 0.6683, 0.059], ["Ga", 0.3348, 0.0012, 0.0581], ["Ga", 0.1668, 0.1662, 0.0579], ["Ga", 0.3329, 0.4996, 0.0578], ["Ga", 0.5006, 0.8341, 0.0576], ["Ga", 0.4996, 0.3334, 0.058], ["Ga", 0.6655, 0.667, 0.058], ["Ga", 0.8327, 0.9995, 0.0576], ["Ga", 0.6669, 0.1664, 0.0573], ["Ga", 0.8308, 0.4997, 0.0588], ["Ga", 0.9998, 0.8338, 0.0583], ["Ga", 0.9996, 0.3303, 0.0584], ["N", 0.0, 0.5, 0.0724], ["N", 0.1667, 0.8333, 0.0724], ["N", 0.0, 0.0, 0.0724], ["N", 0.1667, 0.3333, 0.0724], ["N", 0.3333, 0.6667, 0.0724], ["N", 0.3333, 0.1667, 0.0724], ["N", 0.5, 0.5, 0.0724], ["N", 0.6667, 0.8333, 0.0724], ["N", 0.5, 0.0, 0.0724], ["N", 0.6667, 0.3333, 0.0724], ["N", 0.8333, 0.6667, 0.0724], ["N", 0.8333, 0.1667, 0.0724], ["Ga", 0.0, 0.5, 0.1162], ["Ga", 0.1667, 0.8333, 0.1162], ["Ga", 0.0, 0.0, 0.1162], ["Ga", 0.1667, 0.3333, 0.1162], ["Ga", 0.3333, 0.6667, 0.1162], ["Ga", 0.3333, 0.1667, 0.1162], ["Ga", 0.5, 0.5, 0.1162], ["Ga", 0.6667, 0.8333, 0.1162], ["Ga", 0.5, 0.0, 0.1162], ["Ga", 0.6667, 0.3333, 0.1162], ["Ga", 0.8333, 0.6667, 0.1162], ["Ga", 0.8333, 0.1667, 0.1162], ["N", 0.1667, 0.6667, 0.1305], ["N", 0.3333, 1.0, 0.1305], ["N", 0.1667, 0.1667, 0.1305], ["N", 0.3333, 0.5, 0.1305], ["N", 0.5, 0.8333, 0.1305], ["N", 0.5, 0.3333, 0.1305], ["N", 0.6667, 0.6667, 0.1305], ["N", 0.8333, 1.0, 0.1305], ["N", 0.6667, 0.1667, 0.1305], ["N", 0.8333, 0.5, 0.1305], ["N", 0.0, 0.8333, 0.1305], ["N", 1.0, 0.3333, 0.1305], ["Ga", 0.1667, 0.6667, 0.1743], ["Ga", 0.3333, 1.0, 0.1743], ["Ga", 0.1667, 0.1667, 0.1743], ["Ga", 0.3333, 0.5, 0.1743], ["Ga", 0.5, 0.8333, 0.1743], ["Ga", 0.5, 0.3333, 0.1743], ["Ga", 0.6667, 0.6667, 0.1743], ["Ga", 0.8333, 1.0, 0.1743], ["Ga", 0.6667, 0.1667, 0.1743], ["Ga", 0.8333, 0.5, 0.1743], ["Ga", 0.0, 0.8333, 0.1743], ["Ga", 1.0, 0.3333, 0.1743], ["N", 0.0, 0.5, 0.1886], ["N", 0.1667, 0.8333, 0.1886], ["N", 0.0, 0.0, 0.1886], ["N", 0.1667, 0.3333, 0.1886], ["N", 0.3333, 0.6667, 0.1886], ["N", 0.3333, 0.1667, 0.1886], ["N", 0.5, 0.5, 0.1886], ["N", 0.6667, 0.8333, 0.1886], ["N", 0.5, 0.0, 0.1886], ["N", 0.6667, 0.3333, 0.1886], ["N", 0.8333, 0.6667, 0.1886], ["N", 0.8333, 0.1667, 0.1886], ["Ga", 0.0, 0.5, 0.2324], ["Ga", 0.1667, 0.8333, 0.2324], ["Ga", 0.0, 0.0, 0.2324], ["Ga", 0.1667, 0.3333, 0.2324], ["Ga", 0.3333, 0.6667, 0.2324], ["Ga", 0.3333, 0.1667, 0.2324], ["Ga", 0.5, 0.5, 0.2324], ["Ga", 0.6667, 0.8333, 0.2324], ["Ga", 0.5, 0.0, 0.2324], ["Ga", 0.6667, 0.3333, 0.2324], ["Ga", 0.8333, 0.6667, 0.2324], ["Ga", 0.8333, 0.1667, 0.2324], ["N", 0.1667, 0.6667, 0.2467], ["N", 0.3333, 1.0, 0.2467], ["N", 0.1667, 0.1667, 0.2467], ["N", 0.3333, 0.5, 0.2467], ["N", 0.5, 0.8333, 0.2467], ["N", 0.5, 0.3333, 0.2467], ["N", 0.6667, 0.6667, 0.2467], ["N", 0.8333, 1.0, 0.2467], ["N", 0.6667, 0.1667, 0.2467], ["N", 0.8333, 0.5, 0.2467], ["N", 0.0, 0.8333, 0.2467], ["N", 1.0, 0.3333, 0.2467], ["H", 0.3333, 1.0, 0.2695], ["H", 0.1667, 0.1667, 0.2695], ["H", 0.3333, 0.5, 0.2695], ["H", 0.5, 0.8333, 0.2695], ["H", 0.6667, 0.6667, 0.2695], ["H", 0.6667, 0.1667, 0.2695], ["H", 0.8333, 0.5, 0.2695], ["H", 0.0, 0.8333, 0.2695], ["H", 1.0, 0.3333, 0.2695], ["O", 0.8414, 0.173, 0.6685], ["O", 0.5083, 0.0325, 0.6674], ["Sc", 0.1667, 0.2673, 0.7622], ["Sc", 0.2939, 0.5906, 0.8049], ["O", 0.4169, 0.7907, 0.7879], ["Sc", 0.6059, 0.8331, 0.8127], ["O", 0.2188, 0.8908, 0.8472], ["O", 0.8245, 0.9804, 0.9062], ["Sc", 0.3232, 0.8268, 0.9363], ["O", 0.9875, 0.2446, 0.7849], ["O", 0.3255, 0.0099, 0.9075], ["O", 0.3344, 0.1694, 0.9582], ["Sc", 0.4921, 0.666, 0.9314], ["O", 0.8324, 0.1461, 0.9562], ["Sc", 0.1731, 0.1749, 0.6928], ["O", 0.1736, 0.5017, 0.7178], ["Sc", 0.0264, 0.836, 0.8278], ["O", 0.3484, 0.497, 0.9043], ["Sc", 0.4125, 0.3258, 0.8128], ["O", 0.2869, 0.4091, 0.7928], ["Sc", 0.007, 0.8368, 0.6942], ["O", 0.3288, 0.3333, 0.7183], ["O", 0.4917, 0.9306, 0.837], ["O", 0.6753, 0.3467, 0.6693], ["O", 0.8441, 0.672, 0.6697], ["O", 0.3428, 0.6786, 0.9586], ["O", 0.4828, 0.8342, 0.9077], ["Sc", 0.3517, 0.9992, 0.6957], ["O", 0.5038, 0.507, 0.6691], ["O", 0.9927, 0.9946, 0.9584], ["O", 0.6517, 0.6493, 0.9102], ["O", 0.5133, 0.1818, 0.7183], ["Sc", 0.3475, 0.5171, 0.6981], ["O", 0.3728, 0.989, 0.7633], ["Sc", 0.5211, 0.9171, 0.7502], ["Sc", 0.8152, 0.888, 0.8643], ["Sc", 0.9973, 0.1742, 0.9295], ["O", 0.6929, 0.0404, 0.7202], ["O", 0.4867, 0.4992, 0.9585], ["O", 0.668, 0.5049, 0.7156], ["Sc", 0.832, 0.0091, 0.6957], ["O", 0.6595, 0.8317, 0.9567], ["Sc", 0.6668, 0.0061, 0.9287], ["O", 0.0493, 0.0317, 0.8462], ["O", 0.119, 0.8371, 0.7875], ["O", 0.0174, 0.1866, 0.718], ["Sc", 0.1877, 0.9982, 0.7599], ["Sc", 0.2276, 0.0997, 0.8714], ["O", 0.6363, 0.7372, 0.8499], ["Sc", 0.3564, 0.8256, 0.8702], ["Sc", 0.8402, 0.507, 0.6972], ["Sc", 0.508, 0.1973, 0.7678], ["O", 0.174, 0.0032, 0.7152], ["O", 0.3571, 0.8413, 0.7167], ["Sc", 0.9813, 0.6708, 0.8896], ["Sc", 0.5053, 0.1723, 0.9293], ["O", 0.0078, 0.5173, 0.8647], ["O", 0.4987, 0.3455, 0.9092], ["Sc", 0.1736, 0.5164, 0.886], ["Sc", 0.9652, 0.6281, 0.7703], ["O", 0.0072, 0.674, 0.7207], ["Sc", 0.9409, 0.4639, 0.8212], ["Sc", 0.8369, 0.3365, 0.8881], ["O", 0.1933, 0.6995, 0.902], ["Sc", 0.5029, 0.3399, 0.695], ["Sc", 0.3241, 0.3323, 0.9342], ["Sc", 0.4981, 0.477, 0.8765], ["O", 0.8446, 0.3366, 0.7163], ["O", 0.6927, 0.8458, 0.6687], ["O", 0.1677, 0.1556, 0.9099], ["Sc", 0.8396, 0.2476, 0.7588], ["O", 0.3284, 0.2866, 0.8552], ["O", 0.5598, 0.39, 0.7789], ["O", 0.3204, 0.6481, 0.6691], ["O", 0.1759, 0.8368, 0.6701], ["Sc", 0.6771, 0.499, 0.9344], ["O", 0.7822, 0.2973, 0.8443], ["Sc", 0.7197, 0.6351, 0.821], ["O", 0.1566, 0.3117, 0.9578], ["O", 0.5659, 0.6435, 0.7946], ["O", 0.5204, 0.6419, 0.7232], ["O", 0.1735, 0.3369, 0.6685], ["O", 0.0066, 0.0056, 0.6693], ["O", 0.3401, 0.1747, 0.6692], ["O", 0.4607, 0.1426, 0.8142], ["O", 0.9047, 0.621, 0.8149], ["O", 0.8546, 0.8584, 0.8106], ["O", 0.6605, 0.1626, 0.9061], ["O", 0.8447, 0.8475, 0.7167], ["Sc", 0.8359, 0.8636, 0.7635], ["O", 0.0279, 0.0387, 0.7705], ["Sc", 0.6392, 0.1297, 0.8253], ["Sc", 0.1914, 0.6778, 0.6978], ["O", 0.8245, 0.4983, 0.9069], ["O", 0.6494, 0.1311, 0.7781], ["O", 0.7975, 0.6664, 0.7663], ["O", 0.5024, 0.0054, 0.9566], ["O", 0.6441, 0.3285, 0.9586], ["Sc", 0.3364, 0.9175, 0.8066], ["Sc", 0.8315, 0.8238, 0.934], ["Sc", 0.6723, 0.1728, 0.6926], ["O", 0.8827, 0.7415, 0.8608], ["O", 0.1832, 0.847, 0.961], ["O", 0.691, 0.9119, 0.7711], ["O", 0.0024, 0.8388, 0.9126], ["O", 0.008, 0.3244, 0.9014], ["O", 0.3015, 0.6358, 0.8505], ["Sc", 0.9506, 0.0788, 0.812], ["O", 0.0039, 0.5091, 0.67], ["O", 0.582, 0.459, 0.8399], ["Sc", 0.0159, 0.3474, 0.6938], ["O", 0.8608, 0.4182, 0.776], ["Sc", 0.6703, 0.6793, 0.693], ["Sc", 0.5886, 0.5542, 0.7571], ["Sc", 0.1606, 0.9897, 0.9361], ["O", 0.1179, 0.578, 0.7965], ["O", 0.2977, 0.1886, 0.7749], ["O", 0.7724, 0.026, 0.8335], ["O", 0.8123, 0.6631, 0.9602]]}, "structure_after_r2scan": {"lattice_angstrom": [[9.567, 5.524, 0.0], [-9.567, 5.524, 0.0], [0.0, 0.0, 44.7]], "sites_fractional": [["Ga", 0.0035, 0.5032, 0.6283], ["Ga", 0.1703, 0.8339, 0.6281], ["Ga", 0.0017, 0.0016, 0.6278], ["Ga", 0.1706, 0.3358, 0.6273], ["Ga", 0.335, 0.6664, 0.6285], ["Ga", 0.3358, 0.1668, 0.6274], ["Ga", 0.5014, 0.5013, 0.6271], ["Ga", 0.6698, 0.8365, 0.6282], ["Ga", 0.5027, 0.0022, 0.6273], ["Ga", 0.6699, 0.335, 0.6274], ["Ga", 0.8358, 0.6675, 0.6276], ["Ga", 0.8369, 0.1682, 0.6271], ["N", 0.1691, 0.6682, 0.6135], ["N", 0.3345, 0.0003, 0.6132], ["N", 0.1689, 0.1676, 0.6135], ["N", 0.3359, 0.5012, 0.6129], ["N", 0.502, 0.8342, 0.6141], ["N", 0.5025, 0.3342, 0.6135], ["N", 0.6694, 0.6685, 0.6136], ["N", 0.8364, 0.0019, 0.6131], ["N", 0.6707, 0.1691, 0.6131], ["N", 0.8365, 0.5018, 0.6135], ["N", 0.003, 0.8349, 0.614], ["N", 0.0034, 0.3364, 0.6137], ["Ga", 0.167, 0.6669, 0.57], ["Ga", 0.3333, 0.9999, 0.5697], ["Ga", 0.1669, 0.1668, 0.5698], ["Ga", 0.3336, 0.5003, 0.5696], ["Ga", 0.5001, 0.8332, 0.5701], ["Ga", 0.5003, 0.3335, 0.5697], ["Ga", 0.6672, 0.6671, 0.5699], ["Ga", 0.8337, 0.0002, 0.5696], ["Ga", 0.6672, 0.167, 0.5696], ["Ga", 0.834, 0.5003, 0.5698], ["Ga", 0.0006, 0.8336, 0.57], ["Ga", 0.0005, 0.334, 0.5699], ["N", 0.0, 0.5, 0.5553], ["N", 0.1667, 0.8333, 0.5553], ["N", 0.0, 0.0, 0.5553], ["N", 0.1667, 0.3333, 0.5553], ["N", 0.3333, 0.6667, 0.5553], ["N", 0.3333, 0.1667, 0.5553], ["N", 0.5, 0.5, 0.5553], ["N", 0.6667, 0.8333, 0.5553], ["N", 0.5, 0.0, 0.5553], ["N", 0.6667, 0.3333, 0.5553], ["N", 0.8333, 0.6667, 0.5553], ["N", 0.8333, 0.1667, 0.5553], ["Ga", 0.0, 0.5, 0.5115], ["Ga", 0.1667, 0.8333, 0.5115], ["Ga", 0.0, 0.0, 0.5115], ["Ga", 0.1667, 0.3333, 0.5115], ["Ga", 0.3333, 0.6667, 0.5115], ["Ga", 0.3333, 0.1667, 0.5115], ["Ga", 0.5, 0.5, 0.5115], ["Ga", 0.6667, 0.8333, 0.5115], ["Ga", 0.5, 0.0, 0.5115], ["Ga", 0.6667, 0.3333, 0.5115], ["Ga", 0.8333, 0.6667, 0.5115], ["Ga", 0.8333, 0.1667, 0.5115], ["N", 0.1667, 0.6667, 0.4972], ["N", 0.3333, 1.0, 0.4972], ["N", 0.1667, 0.1667, 0.4972], ["N", 0.3333, 0.5, 0.4972], ["N", 0.5, 0.8333, 0.4972], ["N", 0.5, 0.3333, 0.4972], ["N", 0.6667, 0.6667, 0.4972], ["N", 0.8333, 1.0, 0.4972], ["N", 0.6667, 0.1667, 0.4972], ["N", 0.8333, 0.5, 0.4972], ["N", 0.0, 0.8333, 0.4972], ["N", 1.0, 0.3333, 0.4972], ["Ga", 0.1667, 0.6667, 0.4534], ["Ga", 0.3333, 1.0, 0.4534], ["Ga", 0.1667, 0.1667, 0.4534], ["Ga", 0.3333, 0.5, 0.4534], ["Ga", 0.5, 0.8333, 0.4534], ["Ga", 0.5, 0.3333, 0.4534], ["Ga", 0.6667, 0.6667, 0.4534], ["Ga", 0.8333, 1.0, 0.4534], ["Ga", 0.6667, 0.1667, 0.4534], ["Ga", 0.8333, 0.5, 0.4534], ["Ga", 0.0, 0.8333, 0.4534], ["Ga", 1.0, 0.3333, 0.4534], ["N", 0.0, 0.5, 0.4391], ["N", 0.1667, 0.8333, 0.4391], ["N", 0.0, 0.0, 0.4391], ["N", 0.1667, 0.3333, 0.4391], ["N", 0.3333, 0.6667, 0.4391], ["N", 0.3333, 0.1667, 0.4391], ["N", 0.5, 0.5, 0.4391], ["N", 0.6667, 0.8333, 0.4391], ["N", 0.5, 0.0, 0.4391], ["N", 0.6667, 0.3333, 0.4391], ["N", 0.8333, 0.6667, 0.4391], ["N", 0.8333, 0.1667, 0.4391], ["Ga", 0.0, 0.5, 0.3953], ["Ga", 0.1667, 0.8333, 0.3953], ["Ga", 0.0, 0.0, 0.3953], ["Ga", 0.1667, 0.3333, 0.3953], ["Ga", 0.3333, 0.6667, 0.3953], ["Ga", 0.3333, 0.1667, 0.3953], ["Ga", 0.5, 0.5, 0.3953], ["Ga", 0.6667, 0.8333, 0.3953], ["Ga", 0.5, 0.0, 0.3953], ["Ga", 0.6667, 0.3333, 0.3953], ["Ga", 0.8333, 0.6667, 0.3953], ["Ga", 0.8333, 0.1667, 0.3953], ["N", 0.1667, 0.6667, 0.381], ["N", 0.3333, 1.0, 0.381], ["N", 0.1667, 0.1667, 0.381], ["N", 0.3333, 0.5, 0.381], ["N", 0.5, 0.8333, 0.381], ["N", 0.5, 0.3333, 0.381], ["N", 0.6667, 0.6667, 0.381], ["N", 0.8333, 1.0, 0.381], ["N", 0.6667, 0.1667, 0.381], ["N", 0.8333, 0.5, 0.381], ["N", 0.0, 0.8333, 0.381], ["N", 1.0, 0.3333, 0.381], ["H", 0.3333, 1.0, 0.3581], ["H", 0.1667, 0.1667, 0.3581], ["H", 0.3333, 0.5, 0.3581], ["H", 0.5, 0.8333, 0.3581], ["H", 0.6667, 0.6667, 0.3581], ["H", 0.6667, 0.1667, 0.3581], ["H", 0.8333, 0.5, 0.3581], ["H", 0.0, 0.8333, 0.3581], ["H", 1.0, 0.3333, 0.3581], ["Ga", 0.9977, 0.4982, 0.0071], ["Ga", 0.1652, 0.8345, 0.0015], ["Ga", 0.997, 0.9994, 0.0003], ["Ga", 0.1655, 0.3304, 0.9979], ["Ga", 0.3328, 0.6653, 1.0], ["Ga", 0.3335, 0.1674, 0.9993], ["Ga", 0.4969, 0.4992, 0.9995], ["Ga", 0.6632, 0.8323, 0.9991], ["Ga", 0.4988, 0.0003, 0.9985], ["Ga", 0.6608, 0.3288, 0.999], ["Ga", 0.83, 0.667, 0.0007], ["Ga", 0.8292, 0.1614, 0.9971], ["N", 0.1655, 0.6658, 0.0147], ["N", 0.3346, 0.0017, 0.0145], ["N", 0.1654, 0.1654, 0.0141], ["N", 0.3287, 0.4973, 0.014], ["N", 0.4982, 0.8343, 0.0141], ["N", 0.498, 0.3339, 0.0145], ["N", 0.6623, 0.6661, 0.0146], ["N", 0.8301, 0.9983, 0.0141], ["N", 0.6666, 0.1656, 0.0133], ["N", 0.8296, 0.4976, 0.0141], ["N", 0.9974, 0.8322, 0.0149], ["N", 0.9971, 0.3295, 0.013], ["Ga", 0.1685, 0.6682, 0.0589], ["Ga", 0.3348, 0.0015, 0.0578], ["Ga", 0.167, 0.1665, 0.0576], ["Ga", 0.3328, 0.4992, 0.0575], ["Ga", 0.5006, 0.8343, 0.0576], ["Ga", 0.4993, 0.3334, 0.0577], ["Ga", 0.6653, 0.6668, 0.0578], ["Ga", 0.8325, 0.9994, 0.0575], ["Ga", 0.6667, 0.1661, 0.0571], ["Ga", 0.8307, 0.4995, 0.0585], ["Ga", 0.9995, 0.8337, 0.0582], ["Ga", 0.9997, 0.3302, 0.058], ["N", 0.0, 0.5, 0.0724], ["N", 0.1667, 0.8333, 0.0724], ["N", 0.0, 0.0, 0.0724], ["N", 0.1667, 0.3333, 0.0724], ["N", 0.3333, 0.6667, 0.0724], ["N", 0.3333, 0.1667, 0.0724], ["N", 0.5, 0.5, 0.0724], ["N", 0.6667, 0.8333, 0.0724], ["N", 0.5, 0.0, 0.0724], ["N", 0.6667, 0.3333, 0.0724], ["N", 0.8333, 0.6667, 0.0724], ["N", 0.8333, 0.1667, 0.0724], ["Ga", 0.0, 0.5, 0.1162], ["Ga", 0.1667, 0.8333, 0.1162], ["Ga", 0.0, 0.0, 0.1162], ["Ga", 0.1667, 0.3333, 0.1162], ["Ga", 0.3333, 0.6667, 0.1162], ["Ga", 0.3333, 0.1667, 0.1162], ["Ga", 0.5, 0.5, 0.1162], ["Ga", 0.6667, 0.8333, 0.1162], ["Ga", 0.5, 0.0, 0.1162], ["Ga", 0.6667, 0.3333, 0.1162], ["Ga", 0.8333, 0.6667, 0.1162], ["Ga", 0.8333, 0.1667, 0.1162], ["N", 0.1667, 0.6667, 0.1305], ["N", 0.3333, 1.0, 0.1305], ["N", 0.1667, 0.1667, 0.1305], ["N", 0.3333, 0.5, 0.1305], ["N", 0.5, 0.8333, 0.1305], ["N", 0.5, 0.3333, 0.1305], ["N", 0.6667, 0.6667, 0.1305], ["N", 0.8333, 1.0, 0.1305], ["N", 0.6667, 0.1667, 0.1305], ["N", 0.8333, 0.5, 0.1305], ["N", 0.0, 0.8333, 0.1305], ["N", 1.0, 0.3333, 0.1305], ["Ga", 0.1667, 0.6667, 0.1743], ["Ga", 0.3333, 1.0, 0.1743], ["Ga", 0.1667, 0.1667, 0.1743], ["Ga", 0.3333, 0.5, 0.1743], ["Ga", 0.5, 0.8333, 0.1743], ["Ga", 0.5, 0.3333, 0.1743], ["Ga", 0.6667, 0.6667, 0.1743], ["Ga", 0.8333, 1.0, 0.1743], ["Ga", 0.6667, 0.1667, 0.1743], ["Ga", 0.8333, 0.5, 0.1743], ["Ga", 0.0, 0.8333, 0.1743], ["Ga", 1.0, 0.3333, 0.1743], ["N", 0.0, 0.5, 0.1886], ["N", 0.1667, 0.8333, 0.1886], ["N", 0.0, 0.0, 0.1886], ["N", 0.1667, 0.3333, 0.1886], ["N", 0.3333, 0.6667, 0.1886], ["N", 0.3333, 0.1667, 0.1886], ["N", 0.5, 0.5, 0.1886], ["N", 0.6667, 0.8333, 0.1886], ["N", 0.5, 0.0, 0.1886], ["N", 0.6667, 0.3333, 0.1886], ["N", 0.8333, 0.6667, 0.1886], ["N", 0.8333, 0.1667, 0.1886], ["Ga", 0.0, 0.5, 0.2324], ["Ga", 0.1667, 0.8333, 0.2324], ["Ga", 0.0, 0.0, 0.2324], ["Ga", 0.1667, 0.3333, 0.2324], ["Ga", 0.3333, 0.6667, 0.2324], ["Ga", 0.3333, 0.1667, 0.2324], ["Ga", 0.5, 0.5, 0.2324], ["Ga", 0.6667, 0.8333, 0.2324], ["Ga", 0.5, 0.0, 0.2324], ["Ga", 0.6667, 0.3333, 0.2324], ["Ga", 0.8333, 0.6667, 0.2324], ["Ga", 0.8333, 0.1667, 0.2324], ["N", 0.1667, 0.6667, 0.2467], ["N", 0.3333, 1.0, 0.2467], ["N", 0.1667, 0.1667, 0.2467], ["N", 0.3333, 0.5, 0.2467], ["N", 0.5, 0.8333, 0.2467], ["N", 0.5, 0.3333, 0.2467], ["N", 0.6667, 0.6667, 0.2467], ["N", 0.8333, 1.0, 0.2467], ["N", 0.6667, 0.1667, 0.2467], ["N", 0.8333, 0.5, 0.2467], ["N", 0.0, 0.8333, 0.2467], ["N", 1.0, 0.3333, 0.2467], ["H", 0.3333, 1.0, 0.2695], ["H", 0.1667, 0.1667, 0.2695], ["H", 0.3333, 0.5, 0.2695], ["H", 0.5, 0.8333, 0.2695], ["H", 0.6667, 0.6667, 0.2695], ["H", 0.6667, 0.1667, 0.2695], ["H", 0.8333, 0.5, 0.2695], ["H", 0.0, 0.8333, 0.2695], ["H", 1.0, 0.3333, 0.2695], ["O", 0.8407, 0.1681, 0.6689], ["O", 0.5074, 0.0282, 0.6676], ["Sc", 0.1445, 0.2434, 0.7643], ["Sc", 0.2849, 0.5758, 0.8041], ["O", 0.4075, 0.78, 0.7882], ["Sc", 0.5928, 0.813, 0.8134], ["O", 0.2001, 0.8716, 0.8481], ["O", 0.82, 0.9739, 0.9068], ["Sc", 0.3194, 0.8255, 0.9359], ["O", 0.9668, 0.2208, 0.7866], ["O", 0.3201, 0.9974, 0.9083], ["O", 0.3326, 0.167, 0.9577], ["Sc", 0.4874, 0.666, 0.933], ["O", 0.8303, 0.142, 0.9563], ["Sc", 0.1741, 0.1718, 0.6936], ["O", 0.173, 0.4992, 0.7175], ["Sc", 0.0047, 0.8098, 0.8272], ["O", 0.3521, 0.5006, 0.9035], ["Sc", 0.3922, 0.3033, 0.8139], ["O", 0.2677, 0.3889, 0.7937], ["Sc", 0.0049, 0.8321, 0.6942], ["O", 0.3354, 0.3323, 0.7174], ["O", 0.4782, 0.9159, 0.8373], ["O", 0.6747, 0.3415, 0.6691], ["O", 0.8422, 0.6679, 0.6696], ["O", 0.3407, 0.6783, 0.9592], ["O", 0.4786, 0.8298, 0.9081], ["Sc", 0.35, 0.9949, 0.696], ["O", 0.5032, 0.5043, 0.6687], ["O", 0.9915, 0.9906, 0.959], ["O", 0.6576, 0.6579, 0.9101], ["O", 0.5108, 0.1754, 0.7184], ["Sc", 0.3456, 0.5121, 0.6976], ["O", 0.3619, 0.9768, 0.7636], ["Sc", 0.5147, 0.9097, 0.7514], ["Sc", 0.8028, 0.8593, 0.8665], ["Sc", 0.9958, 0.1702, 0.929], ["O", 0.6974, 0.0419, 0.7218], ["O", 0.485, 0.4989, 0.9582], ["O", 0.6643, 0.4985, 0.7152], ["Sc", 0.8312, 0.0044, 0.6962], ["O", 0.6572, 0.8293, 0.9573], ["Sc", 0.6641, 0.0035, 0.9283], ["O", 0.0129, 0.9937, 0.8477], ["O", 0.1072, 0.8195, 0.7878], ["O", 0.0188, 0.184, 0.7195], ["Sc", 0.1767, 0.9825, 0.7602], ["Sc", 0.1979, 0.0624, 0.8712], ["O", 0.616, 0.7092, 0.8512], ["Sc", 0.3463, 0.8146, 0.8703], ["Sc", 0.8377, 0.5014, 0.6969], ["Sc", 0.4977, 0.1866, 0.7683], ["O", 0.171, 0.9984, 0.7154], ["O", 0.3561, 0.8375, 0.7167], ["Sc", 0.9799, 0.6634, 0.8897], ["Sc", 0.5018, 0.1714, 0.9283], ["O", 0.0005, 0.5087, 0.8642], ["O", 0.5013, 0.3502, 0.9092], ["Sc", 0.1677, 0.5072, 0.8853], ["Sc", 0.9558, 0.6097, 0.7697], ["O", 0.0027, 0.6688, 0.7206], ["Sc", 0.9317, 0.4463, 0.8204], ["Sc", 0.8325, 0.3309, 0.8875], ["O", 0.1878, 0.6887, 0.9023], ["Sc", 0.5018, 0.3342, 0.6943], ["Sc", 0.3243, 0.3301, 0.9315], ["Sc", 0.522, 0.5224, 0.8766], ["O", 0.8426, 0.3322, 0.7161], ["O", 0.6923, 0.8433, 0.669], ["O", 0.1635, 0.1498, 0.9102], ["Sc", 0.8263, 0.2267, 0.7581], ["O", 0.2853, 0.2312, 0.8507], ["O", 0.5541, 0.3807, 0.7809], ["O", 0.3183, 0.6441, 0.6689], ["O", 0.1741, 0.833, 0.6702], ["Sc", 0.6757, 0.4943, 0.9343], ["O", 0.7761, 0.2813, 0.8439], ["Sc", 0.6991, 0.6019, 0.8169], ["O", 0.1574, 0.3106, 0.9571], ["O", 0.5453, 0.6241, 0.7937], ["O", 0.5177, 0.6372, 0.7228], ["O", 0.1713, 0.3319, 0.6689], ["O", 0.0056, 0.0036, 0.6697], ["O", 0.3374, 0.1692, 0.6691], ["O", 0.4511, 0.1265, 0.8139], ["O", 0.8889, 0.5991, 0.8135], ["O", 0.8291, 0.8282, 0.8107], ["O", 0.6574, 0.1596, 0.9061], ["O", 0.8422, 0.8414, 0.7169], ["Sc", 0.8216, 0.8442, 0.7636], ["O", 0.0145, 0.0181, 0.7723], ["Sc", 0.6284, 0.1129, 0.8252], ["Sc", 0.1901, 0.6738, 0.6979], ["O", 0.8255, 0.4934, 0.9081], ["O", 0.6364, 0.1145, 0.778], ["O", 0.7802, 0.6461, 0.7662], ["O", 0.4997, 0.0032, 0.9565], ["O", 0.641, 0.3253, 0.9587], ["Sc", 0.3232, 0.9026, 0.8067], ["Sc", 0.8311, 0.8233, 0.9348], ["Sc", 0.6709, 0.1679, 0.6929], ["O", 0.8657, 0.7115, 0.8609], ["O", 0.1777, 0.8422, 0.9611], ["O", 0.6818, 0.8986, 0.7721], ["O", 0.9998, 0.8412, 0.9107], ["O", 0.0035, 0.3179, 0.901], ["O", 0.2936, 0.624, 0.8499], ["Sc", 0.9264, 0.0512, 0.8132], ["O", 0.0029, 0.5049, 0.6701], ["O", 0.5561, 0.4431, 0.8409], ["Sc", 0.0142, 0.3438, 0.6944], ["O", 0.8518, 0.4008, 0.7755], ["Sc", 0.6684, 0.6745, 0.693], ["Sc", 0.5709, 0.5342, 0.7559], ["Sc", 0.158, 0.9874, 0.9363], ["O", 0.1085, 0.564, 0.7958], ["O", 0.288, 0.1751, 0.7739], ["O", 0.751, 1.0, 0.8344], ["O", 0.8104, 0.6605, 0.9604]]}, "definitions": "The barrier for holes is the channel's valence edge less the insulator's, and that for electrons is the insulator's conduction edge less the channel's. By our own rule, the glass's valence edge passes over one filled level for every 20 anions, which in oxides usually puts it 0.2 to 0.7 eV under the highest, and with nitrogen can put it further. Its conduction edge passes over up to as many empty levels that are spread over fewer than ten atoms.", "notes_on_the_results": {"known_limit": "Against 12 measured cases on GaN and SiC, ten of this method's conduction edges were within about 0.8 eV, as often high as low. MgO's was about 3 eV too low, and that of an oxide of Al and Ti 1.5 eV too high. So a change in the barrier for electrons between insulators was no better than predicting none. "}, "run_times": ["r²SCAN and HSE06 on the channel's crystal (4 atoms): 11 s on 16 vCPUs (Intel Xeon).", "melt, quench and vibrations of the glass with PET-MAD, 6 runs (105 atoms): 959 to 2,937 s each on 4 vCPUs (AMD EPYC, Intel Xeon).", "r²SCAN relaxation of the glass in the DFT code, 6 runs (105 atoms): 75 to 466 s each on 16 vCPUs (AMD EPYC, Intel Xeon).", "levels of the glass in the DFT code, once with HSE06 and twice with dielectric-dependent PBE0, 6 runs (105 atoms): 253 to 497 s each on 16 vCPUs (AMD EPYC).", "melt and quench of the insulator on the channel with PET-MAD, 10 runs (287 atoms): 556 to 1,922 s each on 16 vCPUs (AMD EPYC, Intel Xeon).", "r²SCAN relaxation of the stack in the DFT code, 10 runs (377 atoms): 369 to 1,506 s each on 16 vCPUs (AMD EPYC, Intel Xeon)."]}